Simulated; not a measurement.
{"formula": "Zr6O", "space_group": "P-31m", "property": "Bader charges", "method": {"name": "r²SCAN, with Bader's analysis of the density", "program": "our DFT code", "known_error": "In our tests on over 100 crystals, our DFT code's and VASP's mean charges of an element differed by 0.01 e in the median, and by about 0.3 e at most, in perchlorates, where our DFT code's match a calculation with all the electrons."}, "notes": ["A Bader charge is not an oxidation state: in a salt it's usually smaller, and in an alloy it also counts how the atoms share the space.", "Our own script averages the atoms' charges, and gives any maximum of the density on a bond between two like atoms of a non-metal or metalloid to those atoms.", "Electrons between the atoms, as in an electride, count as an atom's unless the density has a maximum there."], "caution": "The crystal's structure or ground state is in some doubt; see the notes after the results.", "values": {"mean_charges_e": {"Zr": 0.25, "O": -1.5}, "mean_basin_volumes_Å3": {"Zr": 22.1, "O": 10.4}}, "structure": {"cell": {"a": 5.649, "c": 5.183}, "sites": [["Zr", "6k", 0.3303, 0, 0.2535], ["O", "1a", 0, 0, 0]], "relaxed_in": "r²SCAN", "starting_structure": "a calculated one, made by putting other elements into a structure from the Materials Project or the Crystallography Open Database and relaxing it with the learned potential PET-OMat"}, "ground_state": {"method": "r²SCAN", "program": "our DFT code", "energy_above_hull_meV_per_atom": 15, "magnetic_order": "none"}, "notes_on_the_results": {"notes": ["The remaining notes are on the crystal's structure and ground state.", "The crystal lies 15 meV per atom above another structure of this formula, one built by analogy with a form of Ti₆O, in space group P-31c."]}, "run_times": {"this_property": ["Our DFT code, r²SCAN single point with Bader charges (7 atoms, 768 k-points): 29 s on 4 vCPUs (AMD EPYC)."]}}